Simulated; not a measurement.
{"formula": "BaGa", "space_group": "R-3m", "property": "plasma frequency and Fermi velocity", "method": {"name": "r²SCAN+rVV10", "program": "The DFT code and BoltzTraP2 26.3.1", "known_error": "In our tests on 28 metals, its plasma frequencies missed the measured ones by 13% in the median and were mostly too high, most of all in the magnets Fe and FeSn, at 1.7 and 2.6 times the measured."}, "notes": ["BoltzTraP2 interpolated the bands from 8636 irreducible k-points. The sums over the Fermi surface are at 300 K, without spin–orbit coupling. The plasma frequency is Drude's, unscreened. All electrons are taken to have one mean free path λ, which isn't calculated. Correlations that make electrons heavier are left out."], "caution": "The crystal's structure or ground state is in some doubt; see the notes after the results.", "values": {"plasma_frequency_eV": 1.55, "rms_fermi_velocity_1e5_m_per_s": 3.65, "resistivity_times_mean_free_path_1e-16_ohm_m2": 77.6, "lowest_plasma_frequency_eV": 1.46, "highest_plasma_frequency_eV": 1.6, "resistivity_times_mean_free_path_along_best_axis_1e-16_ohm_m2": 70.0, "resistivity_times_mean_free_path_along_worst_axis_1e-16_ohm_m2": 99.2}, "structure": {"cell": {"a": 4.42, "c": 27.345}, "sites": [["Ba", "6c", 0, 0, 0.087], ["Ga", "6c", 0, 0, 0.3333]], "relaxed_in": "r²SCAN+rVV10", "starting_structure": "a calculated one from the Alexandria database"}, "ground_state": {"method": "r²SCAN+rVV10", "program": "dft", "energy_above_hull_meV_per_atom": 18, "magnetic_order": "none"}, "notes_on_the_results": {"notes": ["The plasma frequency is 1.60 eV in the ab plane and 1.46 along c, with a root mean square of 1.55. On their own k-mesh, these sums have 0.27 states per eV and atom at the Fermi level.", "The resistivity times λ is 70.0 × 10⁻¹⁶ Ω m² in the ab plane and 99.2 along c, with a harmonic mean of 77.6.", "The remaining notes are on the crystal's structure and ground state.", "The crystal lies 18 meV per atom above another structure of this formula, one built by analogy with a form of EuGa, in space group P-1."]}, "run_times": {"this_property": ["r²SCAN+rVV10 single point with band energies, 2 runs (4 atoms, 392 k-points): 12 s (bands at 66 k-points) and 16 s (bands at 144 k-points) on 4 vCPUs (AMD EPYC).", "r²SCAN+rVV10 single point with band energies, 10 runs (4 atoms, 392 k-points): from 9 s (bands at 320 k-points) to 44 s (bands at 4,318 k-points) on 16 vCPUs, summing to 3.4 min.", "BoltzTraP2, band interpolation and Boltzmann transport, 5 runs (4 atoms, 5 bands): from 4 s (66 irreducible k-points) to 65 s (3,000 irreducible k-points) on 4 vCPUs (AMD EPYC), summing to 85 s.", "BoltzTraP2, band interpolation and Boltzmann transport (4 atoms, 5 bands, 8,636 irreducible k-points): 5.8 min on 32 vCPUs (Intel Xeon).", "Together these used 4.1 vCPU-hours."]}}